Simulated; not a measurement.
{"formula": "Na2LaCeSe4", "space_group": "P2/m", "property": "electric field gradients and quadrupole couplings", "method": {"name": "r²SCAN+rVV10", "program": "dft", "known_error": "In our tests on 74 crystals, none a known magnet or with a U, 83 quadrupole couplings lay typically 10% from the measured ones, but small ones can be far off, and in four salts with nearly degenerate d orbitals Fe's Mössbauer splittings were mostly 1.6 to 3 times too large."}, "notes": ["The gradients are for atoms at rest. Vzz is the tensor's principal value of largest size. A coupling is the size of eQVzz/h, for the isotope's tabulated quadrupole moment Q (Stone, IAEA, INDC(NDS)-0833, 2021). A site's number counts its element's sites in the structure's order.", "Spin–orbit coupling is left out, which can move the gradients at and beside Ce. In our tests it moved some heavy elements' by next to nothing, and Bi's in Bi₂Se₃ by over half.", "The gradients are those of the magnetic state, whose order, uneven filling of the orbitals or slight distortion can give a site a gradient or an asymmetry that the structure's symmetry forbids. Where it makes a site's atoms differ, the largest is given. An NQR line leaves out the hyperfine field of that order, which would split it.", "The remaining notes are on the crystal's structure and ground state.", "r²SCAN leaves the 4f electron of trivalent Ce at the Fermi level, which can make an insulator a metal. A partly filled 4f shell has several states in r²SCAN, and a calculation can end in one that is up to 0.1 eV per atom above the lowest.", "r²SCAN+rVV10 can choose the wrong magnetic order, or give one to a crystal that really has none."], "caution": "The crystal's structure or ground state is in some doubt; see the notes after the results.", "values": {"sites": {"Na1": {"Vzz_1e21_V_per_m2": 0.03, "asymmetry": 0.56, "Vzz_axis": "along a", "isotope": "23Na", "quadrupole_coupling_size_MHz": 0.077, "highest_NQR_line_MHz": 0.04}, "Na2": {"Vzz_1e21_V_per_m2": 0.019, "asymmetry": 0.73, "Vzz_axis": "at 45° to its shortest bond (to Se)", "isotope": "23Na", "quadrupole_coupling_size_MHz": 0.047, "highest_NQR_line_MHz": 0.026}, "La": {"Vzz_1e21_V_per_m2": 3.47, "asymmetry": 0.09, "isotope": "139La", "quadrupole_coupling_size_MHz": 17.3, "highest_NQR_line_MHz": 3.7}, "Ce": {"Vzz_1e21_V_per_m2": null}, "Se1": {"Vzz_1e21_V_per_m2": 0.61, "asymmetry": 0.39}, "Se2": {"Vzz_1e21_V_per_m2": -0.61, "asymmetry": 0.41}}}, "structure": {"cell": {"a": 7.285, "b": 4.327, "c": 7.494, "beta": 110.07}, "sites": [["Na", "1a", 0, 0, 0], ["Na", "1f", 0, 0.5, 0.5], ["La", "1e", 0.5, 0.5, 0], ["Ce", "1g", 0.5, 0, 0.5], ["Se", "2m", 0.2583, 0, 0.7503], ["Se", "2n", 0.2594, 0.5, 0.2554]], "relaxed_in": "r²SCAN+rVV10", "starting_structure": "a calculated one from the Alexandria database"}, "ground_state": {"method": "r²SCAN+rVV10", "program": "dft", "energy_above_hull_meV_per_atom": 0, "magnetic_order": "antiferromagnetic", "kind_of_order_is_decided_in_this_method": false}, "notes_on_the_results": {"notes": ["In 10²¹ V/m², Vzz comes out as +2.75 (asymmetry 0.04) at Ce. That isn't given as a value, since the f shell may be partly filled, and this calculation can't be relied on for which of its orbitals are filled.", "The remaining notes are on the crystal's structure and ground state.", "The magnetic order is undecided, since the lowest states are too close to rank with confidence.", "The gap depends on the order: in r²SCAN+rVV10 and on the same k-points, another state, with a net moment of 1.0 μB per formula unit, has a gap that is 0.07 eV narrower.", "Beside the open 4f shell of trivalent Ce, the gap in r²SCAN+rVV10 usually opens at the 4f levels, and one of this size was typically a third of HSE06's in our tests."]}, "run_times": {"this_property": ["r²SCAN+rVV10 single point with electric field gradients (16 atoms, 90 k-points, spin-polarised): 1.7 min on 16 vCPUs (Intel Xeon)."]}}